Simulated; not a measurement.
{"formula": "Li2PbGeS4", "space_group": "I-42m", "property": "electric field gradients and quadrupole couplings", "method": {"name": "r²SCAN", "program": "dft", "known_error": "In our tests on 74 crystals, 83 quadrupole couplings of various elements lay typically 10% from the measured ones, and within 25% four times in five, though small ones can be far off."}, "notes": ["The gradients are for atoms at rest. Vzz is the tensor's principal value of largest size. A coupling is the size of eQVzz/h, for the isotope's tabulated quadrupole moment Q (Stone, IAEA, INDC(NDS)-0833, 2021).", "Spin–orbit coupling is left out, which can move the gradients at and beside Pb. In our tests it moved some heavy elements' by next to nothing, and Bi's in Bi₂Se₃ by over half.", "We haven't compared a gradient at Pb with measurement, so the known error doesn't cover it.", "The remaining notes are on the crystal's structure and ground state.", "The gap in r²SCAN is typically 20 to 30% too narrow, by our tests.", "With spin–orbit coupling a gap in r²SCAN is usually too narrow, so it needn't be nearer the real one than the gap without."], "structure": {"cell": {"a": 6.523, "c": 7.872}, "sites": [["Li", "4d", 0, 0.5, 0.25], ["Pb", "2a", 0, 0, 0], ["Ge", "2b", 0, 0, 0.5], ["S", "8i", 0.197, 0.197, 0.3388]], "relaxed_in": "r²SCAN", "starting_structure": "a measured one from the Crystallography Open Database"}, "values": {"sites": {"Li": {"Vzz_1e21_V_per_m2": 0.184, "asymmetry": 0.0, "Vzz_axis": "along c", "isotope": "7Li", "quadrupole_coupling_size_MHz": 0.178, "highest_NQR_line_MHz": 0.089}, "Pb": {"Vzz_1e21_V_per_m2": 2.07, "asymmetry": 0.0}, "Ge": {"Vzz_1e21_V_per_m2": -0.022, "asymmetry": 0.0, "isotope": "73Ge", "quadrupole_coupling_size_MHz": 0.105, "highest_NQR_line_MHz": 0.017}, "S": {"Vzz_1e21_V_per_m2": 13.1, "asymmetry": 0.51, "isotope": "33S", "quadrupole_coupling_size_MHz": 22.0, "highest_NQR_line_MHz": 11.5}}}, "ground_state": {"method": "r²SCAN", "program": "dft", "energy_above_hull_meV_per_atom": 0, "magnetic_order": "none"}, "run_times": {"this_property": ["r²SCAN single point with electric field gradients (8 atoms, 6×6×6 k-mesh): 9 s on 4 vCPUs (AMD EPYC)."]}}